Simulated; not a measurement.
{"formula": "GdVO4", "space_group": "I4_1/amd", "property": "relaxed structure and ground state", "method": {"name": "r²SCAN+rVV10", "program": "dft", "in_general": "The crystal is relaxed with density functional theory in a plane-wave PAW code, using r²SCAN+rVV10, with spin. That is r²SCAN, a meta-GGA functional, with the nonlocal rVV10 term for dispersion forces. DFT starts from a learned potential's guess (PET-MAD or PET-OMat) where that lies near the starting structure, and from the starting structure too where the guess goes far. A few collinear magnetic orders are tried wherever a moment survives, and the relaxation keeps the starting symmetry unless such an order lowers it. All this is at 0 K, for perfectly ordered crystals, without zero-point energy, spin–orbit coupling or a Hubbard U."}, "values": {"volume_Å3_per_atom": 13.62, "density_g_per_cm3": 5.53, "formation_energy_eV_per_atom": -3.288, "cohesive_energy_eV_per_atom": 6.73, "band_gap_eV": 3.37, "least_direct_gap_eV": 3.37, "magnetic_order": "antiferromagnetic", "net_spin_moment_μB_per_formula_unit": 0.0, "largest_atomic_spin_moment_μB": 6.87}, "structure": {"origin_choice": 2, "cell": {"a": 7.186, "c": 6.33}, "sites": [["Gd", "4a", 0, 0.75, 0.125], ["V", "4b", 0, 0.25, 0.375], ["O", "16h", 0, 0.0671, 0.2031]], "relaxed_in": "r²SCAN+rVV10", "starting_structure": "a measured one from the Crystallography Open Database", "before_relaxation": {"space_group": "I4_1/amd", "origin_choice": 2, "cell": {"a": 7.19, "c": 6.33}, "sites": [["Gd", "4a", 0, 0.75, 0.125], ["V", "4b", 0, 0.25, 0.375], ["O", "16h", 0, 0.06, 0.225]]}}, "measured": ["Measured at an unlisted temperature: a = 7.190 Å and c = 6.330 Å (Milligan and Vernon, Journal of Physical Chemistry 56, 145, 1952; COD 1527824). The relaxed volume is 0.1% smaller. In the measured cell, the relaxed fractional coordinates put every atom within 0.15 Å of its measured place."], "notes_on_the_results": {"notes": ["Relaxed GdVO₄: space group I4_1/amd, 12 atoms in the primitive cell, 13.62 Å³ per atom, 5.53 g/cm³", "Neighbours: Gd has 8 O (4 at 2.33 and 4 at 2.46 Å) [distorted GdO₈ triangular dodecahedron]. V has 4 O at 1.71 Å [VO₄ tetrahedron, angles 101 to 114°]. O has 1 V at 1.71 Å and 2 Gd at 2.33 and 2.46 Å. The shortest Gd–V distance is 3.16 Å, Gd–Gd 3.93 Å and V–V 3.93 Å.", "DFT ends in this structure both from the starting structure and from a learned potential's guess.", "Formation energy: −3.288 eV per atom, from ferromagnetic hcp Gd (space group P6_3/mmc), bcc V (space group Im-3m) and O₂ molecules.", "Magnetism: antiferromagnetic, with no net moment. Spins are opposed in all of the Gd–Gd pairs at 3.93 Å. The spins form alternating (110) layers, 2.5 Å apart. The moments within atomic spheres, whose radii are about 0.4 of each atom's shortest bond and so grow with it, are Gd ±6.87 μB.", "This is the lowest state found from six collinear starts. On the structure relaxed from parallel spins, rougher runs with fewer k-points give the states these energies in meV per Gd, by the share of Gd–Gd pairs that are opposed: this order (all at 3.93 Å, all at 5.95 Å and none at 5.99 Å), −1.3; 3/4 at 3.93 Å, 1/4 at 5.95 Å and half at 5.99 Å, −1.0; half at 3.93 Å, half at 5.95 Å and half at 5.99 Å, −0.7; half at 3.93 Å, half at 5.95 Å and all at 5.99 Å, −0.6; parallel, 0. With the full k-points, and relaxed only where that promised a gain, this state lies 1.3 meV per Gd below parallel spins. Relaxing this order promised next to no gain, so its structure is the one to which the parallel start relaxed. The list leaves out further states, from −0.4 up.", "Band gap (r²SCAN+rVV10): 3.37 eV, direct, at Γ."]}, "run_times": {"this_calculation": ["r²SCAN+rVV10 single point, 10 runs (spin-polarised): from 5 s (12 atoms, 32 k-points, light settings) to 18 s (12 atoms, 256 k-points) on 4 vCPUs (AMD EPYC), summing to 98 s.", "r²SCAN+rVV10 relaxation (12 atoms, 4×4×4 k-mesh, spin-polarised, 6 steps): 9 s on 16 vCPUs (Intel Xeon).", "r²SCAN+rVV10 relaxation (12 atoms, 32 k-points, spin-polarised, 6 steps): 18 s on 4 vCPUs (AMD EPYC).", "r²SCAN+rVV10 single point with band energies, 2 runs (12 atoms, 256 k-points, spin-polarised): 16 s (bands at 60 k-points) and 16 s (bands at 4 k-points) on 16 vCPUs.", "Together these used 19 vCPU-minutes."]}}